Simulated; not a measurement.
{"material": "amorphous Al₀.₇Zr₀.₃O₁.₂N₀.₃ on Ge", "family": "amorphous insulators on silicon, germanium and other cubic channels", "design": {"channel": "Ge", "host": "Al", "guest": "Zr", "share": 0.3, "nitrogen": 0.2}, "what": "one periodic stack of amorphous Al₀.₇Zr₀.₃O₁.₂N₀.₃ and Ge(001), with two interfaces", "formula": "Al40Zr17Ge88N20O80", "method": "A stack is periodic, with two abrupt interfaces on Ge(001), and has no native oxide, interlayer, hydrogen or fixed charge. The insulator has just enough extra anions to take the electrons of the faces' cut bonds. The insulator was melted and quenched between the faces by the learned potential PET-MAD, with every mass set to 25 u, under restraints that keep the channel whole, its back bonds free of anions, the anions apart and the film unpolarised. Then r²SCAN relaxed it for up to about eight steps at one k-point, with the channel's inner planes held, and lined up the two sides by the potentials at their atoms. The insulator's edges are medians over 6 cells of the glass alone, which PET-MAD quenched and r²SCAN relaxed. They are from PBE0 with 1/ε∞ of exact exchange, in one snapshot of PET-MAD's zero-point and 300 K vibrations. The channel's edges are HSE06's at r²SCAN's lattice, with the valence edge raised as spin–orbit coupling raises r²SCAN's. The code is our DFT code, but for the channel's lattice and spin–orbit shift and the glass's ε∞, which are VASP's.", "check_against_measurements": {"summary": "This method failed its check, against internal photoemission from one group on 12 channels and photoemission from seven groups on silicon. Between channels, a change in the insulator's conduction edge over the channel's valence edge was 0.68 eV off (root mean square), where 0.5 was allowed and predicting no change gives 0.70. A change of insulator was 0.69 eV off for electrons, against 0.64, and 0.87 for holes, against 0.92. Without silica, both were about twice as far off as predicting no change. Against internal photoemission, the conduction edges of insulators other than silica lay 0.5 eV too low on silicon, on average, and 0.5 eV too high on germanium. Barriers for holes were 0.7 eV too high on average, and Al₂O₃'s and HfO₂'s on silicon 0.9 to 2.3 eV too high. Nine of the alloy channels weren't compared, SiGe among them. The channel's gap, which the barrier for electrons subtracts, is unchecked, as are the density, the permittivity and the bonds.", "properties": {}}, "caveats": ["The potential feels no long-range field, and it sets where the ions near the interface end up, and so the interface's dipole. Melting eight pairs again in r²SCAN moved their mean barriers by up to 0.7 eV, and the standard errors leave that out.", "A stack has a gap if r²SCAN gives it over 0.3 eV at its one k-point. The others are averaged in, and the mean is unsound if they are the majority.", "By our own rule, a cell is partly crystallised if its cations' strongest Bragg peak is over half a perfect crystal's. Glassy ones have 0.15 to 0.4 of it, and some lie between.", "The hybrid's gaps of these glasses can miss those of real films by about 2 eV either way. Silica's is 9.9 eV against a measured 8.9 (Afanas'ev and Stesmans, 2000)."], "against_photoemission": "This very pair wasn't compared. In the check's Al₂O₃ on Ge, the insulator's conduction edge over the channel's valence edge is 0.58 eV above one group's measured value, and the barrier for holes is 0.48 eV above what follows from that group's gap of the insulator. Nitrogen moves the valence edge, and this design may miss by another amount.", "this_stack": {"electron_barrier_ev": 1.738, "hole_barrier_ev": 2.825, "r2scan_gap_at_one_k_point_ev": 0.775}, "mean_of_all_stacks": {"electron_barrier_ev": 2.016, "hole_barrier_ev": 2.547, "percent_with_a_gap": 70.0}, "partly_crystallised": false, "strongest_bragg_peak_of_the_cations": 0.218, "mean_atom_of_the_channel_faces": {"bonds_to_insulator_anions": 2.062, "bonds_to_insulator_cations": 0.062, "bonds_along_the_face": 0.0, "share_with_under_four_bonds": 0.0}, "largest_force_left_ev_angstrom": 0.074, "quench_ps": 13.8, "structure_from_learned_potential": {"lattice_angstrom": [[11.361, 0.0, 0.0], [0.0, 11.361, 0.0], [0.0, 0.0, 31.835]], "sites_fractional": [["Ge", 0.0391, 0.0745, 0.4557], ["Ge", 0.2727, 0.2337, 0.4355], ["Ge", 0.0291, 0.5204, 0.4418], ["Ge", 0.2183, 0.7426, 0.4444], ["Ge", 0.547, 0.9967, 0.4459], ["Ge", 0.7415, 0.2237, 0.4451], ["Ge", 0.5238, 0.5101, 0.4515], ["Ge", 0.7641, 0.7033, 0.4518], ["Ge", 0.1386, 0.3742, 0.4008], ["Ge", 0.4042, 0.1065, 0.398], ["Ge", 0.1076, 0.8884, 0.4032], ["Ge", 0.3771, 0.6302, 0.4071], ["Ge", 0.6278, 0.3706, 0.4038], ["Ge", 0.8876, 0.1213, 0.402], ["Ge", 0.652, 0.8518, 0.4053], ["Ge", 0.8891, 0.6205, 0.3973], ["Ge", 0.0043, 0.2542, 0.3573], ["Ge", 0.2513, 0.9944, 0.3581], ["Ge", 0.0036, 0.7566, 0.3556], ["Ge", 0.2585, 0.5047, 0.358], ["Ge", 0.5073, 0.2515, 0.3562], ["Ge", 0.7551, 0.9952, 0.3589], ["Ge", 0.5044, 0.7499, 0.3599], ["Ge", 0.7513, 0.4978, 0.358], ["Ge", 0.125, 0.125, 0.3123], ["Ge", 0.375, 0.375, 0.3123], ["Ge", 0.125, 0.625, 0.3123], ["Ge", 0.375, 0.875, 0.3123], ["Ge", 0.625, 0.125, 0.3123], ["Ge", 0.875, 0.375, 0.3123], ["Ge", 0.625, 0.625, 0.3123], ["Ge", 0.875, 0.875, 0.3123], ["Ge", 0.0, 0.0, 0.2676], ["Ge", 0.25, 0.25, 0.2676], ["Ge", 0.0, 0.5, 0.2676], ["Ge", 0.25, 0.75, 0.2676], ["Ge", 0.5, 0.0, 0.2676], ["Ge", 0.75, 0.25, 0.2676], ["Ge", 0.5, 0.5, 0.2676], ["Ge", 0.75, 0.75, 0.2676], ["Ge", 0.125, 0.375, 0.223], ["Ge", 0.375, 0.125, 0.223], ["Ge", 0.125, 0.875, 0.223], ["Ge", 0.375, 0.625, 0.223], ["Ge", 0.625, 0.375, 0.223], ["Ge", 0.875, 0.125, 0.223], ["Ge", 0.625, 0.875, 0.223], ["Ge", 0.875, 0.625, 0.223], ["Ge", 0.0, 0.25, 0.1784], ["Ge", 0.25, 0.0, 0.1784], ["Ge", 0.0, 0.75, 0.1784], ["Ge", 0.25, 0.5, 0.1784], ["Ge", 0.5, 0.25, 0.1784], ["Ge", 0.75, 0.0, 0.1784], ["Ge", 0.5, 0.75, 0.1784], ["Ge", 0.75, 0.5, 0.1784], ["Ge", 0.125, 0.125, 0.1338], ["Ge", 0.375, 0.375, 0.1338], ["Ge", 0.125, 0.625, 0.1338], ["Ge", 0.375, 0.875, 0.1338], ["Ge", 0.625, 0.125, 0.1338], ["Ge", 0.875, 0.375, 0.1338], ["Ge", 0.625, 0.625, 0.1338], ["Ge", 0.875, 0.875, 0.1338], ["Ge", 0.007, 0.9937, 0.0874], ["Ge", 0.2535, 0.2438, 0.0884], ["Ge", 0.996, 0.5039, 0.0905], ["Ge", 0.2476, 0.756, 0.0914], ["Ge", 0.4998, 0.0024, 0.0838], ["Ge", 0.7509, 0.2422, 0.0869], ["Ge", 0.5037, 0.5027, 0.0912], ["Ge", 0.7528, 0.7467, 0.086], ["Ge", 0.1158, 0.3686, 0.0516], ["Ge", 0.3781, 0.1409, 0.0347], ["Ge", 0.138, 0.873, 0.0403], ["Ge", 0.3763, 0.6337, 0.0518], ["Ge", 0.6176, 0.3758, 0.0454], ["Ge", 0.8795, 0.1076, 0.0424], ["Ge", 0.6221, 0.8619, 0.04], ["Ge", 0.8865, 0.6252, 0.0394], ["Ge", 0.9918, 0.257, 0.0037], ["Ge", 0.2797, 0.9789, 0.9914], ["Ge", 0.0532, 0.7152, 0.9944], ["Ge", 0.247, 0.5001, 0.016], ["Ge", 0.4501, 0.3312, 0.9939], ["Ge", 0.7531, 0.9805, 0.9963], ["Ge", 0.4714, 0.7516, 0.9955], ["Ge", 0.7802, 0.4637, 0.0034], ["O", 0.0326, 0.2309, 0.4761], ["O", 0.5131, 0.7723, 0.8269], ["N", 0.2886, 0.3141, 0.5687], ["O", 0.4921, 0.1103, 0.9283], ["Zr", 0.6604, 0.2627, 0.846], ["Al", 0.014, 0.9796, 0.5605], ["O", 0.0606, 0.3291, 0.6387], ["N", 0.3863, 0.9708, 0.8768], ["O", 0.0783, 0.1043, 0.5832], ["N", 0.2825, 0.4257, 0.6532], ["O", 0.644, 0.1117, 0.4643], ["O", 0.3083, 0.2793, 0.4882], ["Zr", 0.52, 0.6286, 0.703], ["Zr", 0.7971, 0.2488, 0.7532], ["N", 0.3398, 0.4352, 0.9757], ["Zr", 0.4939, 0.9799, 0.7363], ["Al", 0.6007, 0.1174, 0.5958], ["O", 0.8458, 0.0608, 0.7395], ["O", 0.0927, 0.9979, 0.7038], ["O", 0.0837, 0.5655, 0.5511], ["O", 0.8449, 0.7396, 0.4979], ["O", 0.1948, 0.1005, 0.4479], ["Zr", 0.8928, 0.6764, 0.8133], ["O", 0.6371, 0.4574, 0.8556], ["Al", 0.9454, 0.3326, 0.505], ["O", 0.817, 0.481, 0.6344], ["N", 0.2829, 0.4, 0.7962], ["N", 0.884, 0.3556, 0.9817], ["N", 0.6437, 0.6906, 0.5464], ["Zr", 0.6752, 0.3969, 0.6369], ["O", 0.9208, 0.9814, 0.8176], ["O", 0.2944, 0.7453, 0.8874], ["O", 0.7903, 0.2737, 0.4986], ["O", 0.2598, 0.6093, 0.5996], ["O", 0.9123, 0.6338, 0.6965], ["Al", 0.6317, 0.1566, 0.6787], ["Al", 0.8021, 0.7006, 0.5488], ["N", 0.4276, 0.6989, 0.6549], ["O", 0.6714, 0.102, 0.9794], ["O", 0.4427, 0.0246, 0.7972], ["O", 0.0053, 0.6341, 0.8657], ["O", 0.1024, 0.8925, 0.8728], ["Al", 0.9176, 0.5911, 0.6413], ["Al", 0.0487, 0.4824, 0.8697], ["Al", 0.05, 0.0171, 0.841], ["N", 0.3957, 0.879, 0.9685], ["O", 0.5475, 0.3287, 0.9508], ["Al", 0.6225, 0.1941, 0.9401], ["O", 0.4212, 0.5046, 0.8862], ["O", 0.497, 0.4535, 0.5071], ["O", 0.511, 0.9361, 0.4982], ["Zr", 0.5581, 0.9522, 0.839], ["O", 0.0267, 0.1384, 0.8788], ["Zr", 0.158, 0.2007, 0.5298], ["O", 0.4674, 0.2533, 0.8572], ["O", 0.3143, 0.6428, 0.8018], ["O", 0.8378, 0.2378, 0.8191], ["N", 0.0624, 0.0141, 0.5072], ["O", 0.1223, 0.4832, 0.714], ["Al", 0.8403, 0.8386, 0.6265], ["Al", 0.411, 0.6373, 0.601], ["O", 0.208, 0.0069, 0.9379], ["O", 0.6915, 0.8089, 0.6381], ["Al", 0.6447, 0.4991, 0.8023], ["O", 0.6723, 0.7185, 0.7245], ["Zr", 0.1028, 0.3824, 0.7721], ["O", 0.8723, 0.8016, 0.7647], ["O", 0.736, 0.4869, 0.9479], ["N", 0.1535, 0.7281, 0.7233], ["Al", 0.1602, 0.3532, 0.6818], ["Al", 0.0816, 0.1769, 0.6312], ["O", 0.6037, 0.116, 0.73], ["Al", 0.6031, 0.7433, 0.7793], ["O", 0.3041, 0.0445, 0.5332], ["N", 0.0432, 0.3233, 0.5502], ["O", 0.2621, 0.2129, 0.8928], ["O", 0.6139, 0.9103, 0.9009], ["O", 0.5249, 0.5552, 0.7726], ["O", 0.4971, 0.5131, 0.5915], ["N", 0.9925, 0.5598, 0.7836], ["O", 0.5871, 0.4869, 0.6773], ["O", 0.9309, 0.3916, 0.8904], ["Zr", 0.1411, 0.4345, 0.5883], ["O", 0.1541, 0.7805, 0.6436], ["Al", 0.8235, 0.7563, 0.7132], ["Al", 0.3576, 0.7571, 0.8354], ["Al", 0.3962, 0.1375, 0.8848], ["O", 0.6745, 0.6829, 0.9041], ["O", 0.8002, 0.8835, 0.9563], ["Al", 0.2485, 0.8975, 0.8966], ["N", 0.5475, 0.9717, 0.5775], ["O", 0.6551, 0.091, 0.8337], ["N", 0.1928, 0.4773, 0.8926], ["Al", 0.4821, 0.9536, 0.9262], ["Zr", 0.2394, 0.614, 0.6687], ["O", 0.3131, 0.0338, 0.736], ["O", 0.9323, 0.4655, 0.4795], ["N", 0.5276, 0.2043, 0.5434], ["N", 0.9108, 0.8654, 0.6792], ["Al", 0.4114, 0.3207, 0.5286], ["O", 0.1309, 0.623, 0.4635], ["Zr", 0.1001, 0.7028, 0.586], ["N", 0.2328, 0.1692, 0.654], ["O", 0.4366, 0.772, 0.575], ["O", 0.479, 0.6442, 0.9535], ["O", 0.6514, 0.5954, 0.465], ["Zr", 0.5261, 0.8564, 0.6311], ["O", 0.5401, 0.2217, 0.6365], ["O", 0.942, 0.1203, 0.653], ["Al", 0.6822, 0.2723, 0.5399], ["O", 0.7458, 0.1865, 0.5815], ["O", 0.2792, 0.8504, 0.7976], ["Zr", 0.5926, 0.5413, 0.9122], ["Al", 0.1397, 0.1476, 0.9189], ["Al", 0.2069, 0.1114, 0.707], ["O", 0.268, 0.8161, 0.4896], ["O", 0.1603, 0.2535, 0.727], ["Al", 0.2877, 0.004, 0.7915], ["Al", 0.9368, 0.0195, 0.6967], ["Al", 0.2059, 0.93, 0.5179], ["O", 0.6836, 0.4125, 0.5633], ["O", 0.6986, 0.0596, 0.6423], ["Al", 0.0036, 0.7763, 0.8917], ["N", 0.7328, 0.2507, 0.9036], ["O", 0.6613, 0.8988, 0.7825], ["Al", 0.8294, 0.0949, 0.6156], ["Al", 0.8226, 0.3625, 0.9284], ["O", 0.9423, 0.3216, 0.7462], ["O", 0.7285, 0.2774, 0.685], ["O", 0.1689, 0.0711, 0.8127], ["O", 0.0449, 0.7663, 0.9432], ["Al", 0.0857, 0.8408, 0.6882], ["O", 0.7198, 0.6375, 0.8025], ["N", 0.8985, 0.709, 0.5969], ["Al", 0.3695, 0.5196, 0.7756], ["O", 0.1754, 0.611, 0.9811], ["O", 0.4605, 0.7893, 0.7445], ["O", 0.678, 0.3584, 0.7821], ["Al", 0.949, 0.2621, 0.8562], ["O", 0.4853, 0.9742, 0.6739], ["Al", 0.5906, 0.5338, 0.5484], ["Al", 0.0392, 0.6095, 0.7318], ["Al", 0.4588, 0.0496, 0.5359], ["Zr", 0.3546, 0.2815, 0.6281], ["Zr", 0.3129, 0.3731, 0.8585], ["Al", 0.8201, 0.9493, 0.7801], ["Zr", 0.2982, 0.5791, 0.9248], ["Al", 0.5494, 0.826, 0.542], ["O", 0.347, 0.5883, 0.7248], ["O", 0.0623, 0.3531, 0.8328], ["O", 0.8796, 0.962, 0.5903], ["O", 0.0837, 0.2057, 0.9638], ["O", 0.1209, 0.8653, 0.5609], ["O", 0.0694, 0.5661, 0.6354], ["Al", 0.7422, 0.8202, 0.91], ["O", 0.8599, 0.8023, 0.8734], ["Al", 0.2922, 0.7388, 0.7564]]}, "structure_after_r2scan": {"lattice_angstrom": [[11.361, 0.0, 0.0], [0.0, 11.361, 0.0], [0.0, 0.0, 31.835]], "sites_fractional": [["Ge", 0.0189, 0.0877, 0.4558], ["Ge", 0.2578, 0.2379, 0.4363], ["Ge", 0.0192, 0.5248, 0.4414], ["Ge", 0.2058, 0.7468, 0.4442], ["Ge", 0.5341, 0.0044, 0.4449], ["Ge", 0.7251, 0.2316, 0.4454], ["Ge", 0.5161, 0.5145, 0.4485], ["Ge", 0.7517, 0.7063, 0.4512], ["Ge", 0.1309, 0.3793, 0.401], ["Ge", 0.3915, 0.1125, 0.3987], ["Ge", 0.0962, 0.8922, 0.4032], ["Ge", 0.3693, 0.6362, 0.4076], ["Ge", 0.6182, 0.3748, 0.4023], ["Ge", 0.8749, 0.132, 0.4023], ["Ge", 0.6415, 0.8568, 0.4062], ["Ge", 0.8817, 0.6257, 0.3971], ["Ge", 0.0026, 0.2551, 0.3569], ["Ge", 0.2456, 0.992, 0.358], ["Ge", 0.0026, 0.7561, 0.3546], ["Ge", 0.2563, 0.505, 0.3578], ["Ge", 0.5026, 0.2492, 0.3555], ["Ge", 0.7524, 0.9953, 0.3592], ["Ge", 0.5011, 0.7492, 0.3592], ["Ge", 0.7494, 0.498, 0.3572], ["Ge", 0.125, 0.125, 0.3123], ["Ge", 0.375, 0.375, 0.3123], ["Ge", 0.125, 0.625, 0.3123], ["Ge", 0.375, 0.875, 0.3123], ["Ge", 0.625, 0.125, 0.3123], ["Ge", 0.875, 0.375, 0.3123], ["Ge", 0.625, 0.625, 0.3123], ["Ge", 0.875, 0.875, 0.3123], ["Ge", 0.0, 0.0, 0.2676], ["Ge", 0.25, 0.25, 0.2676], ["Ge", 0.0, 0.5, 0.2676], ["Ge", 0.25, 0.75, 0.2676], ["Ge", 0.5, 0.0, 0.2676], ["Ge", 0.75, 0.25, 0.2676], ["Ge", 0.5, 0.5, 0.2676], ["Ge", 0.75, 0.75, 0.2676], ["Ge", 0.125, 0.375, 0.223], ["Ge", 0.375, 0.125, 0.223], ["Ge", 0.125, 0.875, 0.223], ["Ge", 0.375, 0.625, 0.223], ["Ge", 0.625, 0.375, 0.223], ["Ge", 0.875, 0.125, 0.223], ["Ge", 0.625, 0.875, 0.223], ["Ge", 0.875, 0.625, 0.223], ["Ge", 0.0, 0.25, 0.1784], ["Ge", 0.25, 0.0, 0.1784], ["Ge", 0.0, 0.75, 0.1784], ["Ge", 0.25, 0.5, 0.1784], ["Ge", 0.5, 0.25, 0.1784], ["Ge", 0.75, 0.0, 0.1784], ["Ge", 0.5, 0.75, 0.1784], ["Ge", 0.75, 0.5, 0.1784], ["Ge", 0.125, 0.125, 0.1338], ["Ge", 0.375, 0.375, 0.1338], ["Ge", 0.125, 0.625, 0.1338], ["Ge", 0.375, 0.875, 0.1338], ["Ge", 0.625, 0.125, 0.1338], ["Ge", 0.875, 0.375, 0.1338], ["Ge", 0.625, 0.625, 0.1338], ["Ge", 0.875, 0.875, 0.1338], ["Ge", 0.0014, 0.9973, 0.0878], ["Ge", 0.2491, 0.2469, 0.0885], ["Ge", 0.9919, 0.5069, 0.0912], ["Ge", 0.2439, 0.7595, 0.0918], ["Ge", 0.4942, 0.0051, 0.0838], ["Ge", 0.7455, 0.245, 0.0868], ["Ge", 0.4997, 0.5063, 0.0914], ["Ge", 0.7484, 0.7506, 0.0863], ["Ge", 0.1081, 0.3704, 0.0518], ["Ge", 0.3697, 0.1444, 0.0335], ["Ge", 0.1297, 0.8748, 0.0408], ["Ge", 0.3682, 0.6343, 0.0516], ["Ge", 0.6087, 0.3777, 0.0452], ["Ge", 0.8715, 0.11, 0.0423], ["Ge", 0.6133, 0.864, 0.0399], ["Ge", 0.8787, 0.626, 0.0398], ["Ge", 0.9803, 0.2618, 0.0048], ["Ge", 0.2672, 0.9818, 0.9919], ["Ge", 0.0426, 0.7186, 0.996], ["Ge", 0.2369, 0.5028, 0.0164], ["Ge", 0.4394, 0.3365, 0.9942], ["Ge", 0.7393, 0.9875, 0.9963], ["Ge", 0.4578, 0.7546, 0.9955], ["Ge", 0.7692, 0.4663, 0.0047], ["O", 0.0139, 0.2444, 0.4755], ["O", 0.4867, 0.7776, 0.8257], ["N", 0.2605, 0.3234, 0.5691], ["O", 0.4758, 0.1125, 0.9279], ["Zr", 0.6396, 0.2676, 0.846], ["Al", 0.9892, 0.9912, 0.5605], ["O", 0.0334, 0.3394, 0.6395], ["N", 0.3645, 0.9759, 0.8769], ["O", 0.0549, 0.1132, 0.5841], ["N", 0.2533, 0.4389, 0.6525], ["O", 0.6309, 0.1175, 0.4646], ["O", 0.2873, 0.287, 0.4892], ["Zr", 0.494, 0.6378, 0.7001], ["Zr", 0.7764, 0.2569, 0.7544], ["N", 0.3276, 0.4381, 0.9755], ["Zr", 0.4579, 0.9847, 0.734], ["Al", 0.5728, 0.1305, 0.5959], ["O", 0.8183, 0.0691, 0.7407], ["O", 0.0633, 0.0088, 0.7038], ["O", 0.0468, 0.5741, 0.5525], ["O", 0.825, 0.744, 0.4988], ["O", 0.1753, 0.1073, 0.4481], ["Zr", 0.872, 0.6843, 0.8138], ["O", 0.6178, 0.4626, 0.8557], ["Al", 0.9242, 0.3429, 0.5047], ["O", 0.8, 0.4862, 0.6362], ["N", 0.2625, 0.4075, 0.7962], ["N", 0.8664, 0.3541, 0.9829], ["N", 0.6158, 0.7031, 0.5458], ["Zr", 0.6608, 0.3994, 0.6375], ["O", 0.8942, 0.9905, 0.8192], ["O", 0.2725, 0.7503, 0.8875], ["O", 0.7674, 0.2863, 0.4995], ["O", 0.2265, 0.6244, 0.5985], ["O", 0.887, 0.6445, 0.6976], ["Al", 0.6042, 0.1658, 0.6793], ["Al", 0.7745, 0.7101, 0.5491], ["N", 0.4002, 0.7053, 0.6516], ["O", 0.6564, 0.11, 0.9806], ["O", 0.4152, 0.0276, 0.7962], ["O", 0.9833, 0.6365, 0.8669], ["O", 0.0792, 0.8967, 0.8742], ["Al", 0.8919, 0.6032, 0.6423], ["Al", 0.0286, 0.4861, 0.8713], ["Al", 0.0242, 0.0212, 0.8428], ["N", 0.382, 0.882, 0.9685], ["O", 0.5321, 0.3331, 0.9497], ["Al", 0.605, 0.1969, 0.9402], ["O", 0.4026, 0.5074, 0.8866], ["O", 0.4846, 0.4554, 0.5026], ["O", 0.4892, 0.9487, 0.497], ["Zr", 0.5346, 0.958, 0.837], ["O", 0.0054, 0.1433, 0.8804], ["Zr", 0.1352, 0.2102, 0.5297], ["O", 0.4472, 0.2569, 0.8574], ["O", 0.2901, 0.6494, 0.8004], ["O", 0.8176, 0.2477, 0.8199], ["N", 0.0401, 0.0278, 0.5076], ["O", 0.098, 0.4932, 0.7144], ["Al", 0.8099, 0.8504, 0.627], ["Al", 0.3766, 0.6526, 0.5962], ["O", 0.1899, 0.0101, 0.9389], ["O", 0.6605, 0.8219, 0.6383], ["Al", 0.6224, 0.5055, 0.8026], ["O", 0.6461, 0.7252, 0.7244], ["Zr", 0.0801, 0.394, 0.773], ["O", 0.8497, 0.8102, 0.7654], ["O", 0.7193, 0.4893, 0.9495], ["N", 0.1292, 0.7372, 0.7226], ["Al", 0.134, 0.3634, 0.6823], ["Al", 0.0538, 0.1878, 0.6314], ["O", 0.5694, 0.1171, 0.7286], ["Al", 0.5786, 0.7445, 0.7792], ["O", 0.2802, 0.0538, 0.5331], ["N", 0.0177, 0.3299, 0.5508], ["O", 0.2425, 0.2167, 0.8932], ["O", 0.5934, 0.9131, 0.8986], ["O", 0.5039, 0.5659, 0.7726], ["O", 0.4441, 0.5256, 0.5794], ["N", 0.9735, 0.569, 0.7841], ["O", 0.5597, 0.4982, 0.6711], ["O", 0.9122, 0.3947, 0.8921], ["Zr", 0.1103, 0.4447, 0.5886], ["O", 0.1208, 0.7935, 0.6431], ["Al", 0.7975, 0.766, 0.7143], ["Al", 0.332, 0.7619, 0.8349], ["Al", 0.3767, 0.1423, 0.8856], ["O", 0.6584, 0.6856, 0.9051], ["O", 0.7801, 0.8932, 0.9545], ["Al", 0.2272, 0.9024, 0.897], ["N", 0.5229, 0.9849, 0.5764], ["O", 0.632, 0.0977, 0.83], ["N", 0.1747, 0.4814, 0.893], ["Al", 0.4631, 0.9557, 0.925], ["Zr", 0.2133, 0.6239, 0.6674], ["O", 0.2809, 0.041, 0.7363], ["O", 0.9163, 0.4744, 0.4782], ["N", 0.5031, 0.2172, 0.5443], ["N", 0.8811, 0.8761, 0.6797], ["Al", 0.3881, 0.336, 0.5294], ["O", 0.1222, 0.6245, 0.464], ["Zr", 0.0685, 0.7149, 0.5859], ["N", 0.2051, 0.1833, 0.6547], ["O", 0.4053, 0.7893, 0.5723], ["O", 0.463, 0.6476, 0.9531], ["O", 0.6436, 0.595, 0.4652], ["Zr", 0.4955, 0.8676, 0.6286], ["O", 0.5135, 0.2324, 0.6373], ["O", 0.9134, 0.1311, 0.6534], ["Al", 0.6563, 0.2879, 0.5405], ["O", 0.7192, 0.2038, 0.5833], ["O", 0.2523, 0.856, 0.7979], ["Zr", 0.5764, 0.5432, 0.9132], ["Al", 0.1214, 0.1512, 0.9197], ["Al", 0.1777, 0.1223, 0.7074], ["O", 0.2458, 0.825, 0.4898], ["O", 0.1358, 0.265, 0.7276], ["Al", 0.2598, 0.0094, 0.7919], ["Al", 0.9074, 0.03, 0.6971], ["Al", 0.182, 0.9392, 0.5173], ["O", 0.6529, 0.4269, 0.5659], ["O", 0.6708, 0.0708, 0.6422], ["Al", 0.9826, 0.7782, 0.8931], ["N", 0.7146, 0.2536, 0.9031], ["O", 0.6398, 0.8995, 0.7839], ["Al", 0.8018, 0.1058, 0.6156], ["Al", 0.8042, 0.3636, 0.9299], ["O", 0.9193, 0.3316, 0.7467], ["O", 0.7034, 0.2838, 0.6873], ["O", 0.1419, 0.0752, 0.814], ["O", 0.0237, 0.767, 0.9447], ["Al", 0.0574, 0.8511, 0.6884], ["O", 0.6991, 0.6426, 0.8025], ["N", 0.8681, 0.7195, 0.5982], ["Al", 0.3478, 0.5273, 0.7746], ["O", 0.1637, 0.615, 0.9818], ["O", 0.4308, 0.7961, 0.7426], ["O", 0.6534, 0.3646, 0.7824], ["Al", 0.9283, 0.2673, 0.8574], ["O", 0.4456, 0.9796, 0.6717], ["Al", 0.5618, 0.546, 0.5457], ["Al", 0.0152, 0.6189, 0.7318], ["Al", 0.4348, 0.0628, 0.5347], ["Zr", 0.3272, 0.2937, 0.6283], ["Zr", 0.2929, 0.3778, 0.8586], ["Al", 0.7943, 0.9569, 0.7816], ["Zr", 0.2819, 0.5823, 0.9254], ["Al", 0.5227, 0.8391, 0.5405], ["O", 0.3251, 0.5942, 0.7232], ["O", 0.0402, 0.3596, 0.8334], ["O", 0.8527, 0.9736, 0.5901], ["O", 0.0709, 0.2143, 0.9641], ["O", 0.0941, 0.875, 0.5599], ["O", 0.0425, 0.577, 0.6363], ["Al", 0.7222, 0.8255, 0.9093], ["O", 0.8405, 0.8061, 0.8732], ["Al", 0.2673, 0.7468, 0.7556]]}, "definitions": "The barrier for holes is the channel's valence edge less the insulator's, and that for electrons is the insulator's conduction edge less the channel's. By our own rule, the glass's valence edge passes over one filled level for every 20 anions, which in oxides usually puts it 0.2 to 0.7 eV under the highest, and with nitrogen can put it further. Its conduction edge passes over up to as many empty levels that are spread over fewer than ten atoms.", "run_times": ["r²SCAN and HSE06 on the channel's crystal in our DFT code (8 atoms): 44 s on 16 vCPUs (Intel Xeon).", "melt, quench and vibrations of the glass with PET-MAD, 6 runs (115 atoms): 2,243 to 3,361 s each on 4 vCPUs (AMD EPYC).", "r²SCAN relaxation of the glass in our DFT code, 6 runs (115 atoms): 124 to 427 s each on 16 vCPUs (AMD EPYC).", "levels of the glass in our DFT code, once with HSE06 and twice with dielectric-dependent PBE0, 6 runs (115 atoms): 169 to 324 s each on 16 vCPUs (AMD EPYC, Intel Xeon).", "melt and quench of the insulator on the channel with PET-MAD, 10 runs (245 atoms): 569 to 1,751 s each on 16 vCPUs (AMD EPYC, Intel Xeon).", "r²SCAN relaxation of the stack in our DFT code, 10 runs (245 atoms): 228 to 1,145 s each on 16 vCPUs (AMD EPYC, Intel Xeon)."]}